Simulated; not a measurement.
{"series": "Guests making the same hops into vacancies of amorphous Ta₅₀Si₂₀N₃₀, in which only the guest changes", "guest": "V", "host": "amorphous Ta₅₀Si₂₀N₃₀", "what": "One V atom on a site of Ta, hopping into a vacancy of that site's element beside it. A real glass needn't diffuse by vacancies, which can close up, above all when it's warm.", "method": "Plane-wave PAW DFT in our DFT code, in neutral cells at the host's own lattice, with a Gaussian smearing of 0.1 eV and no vibrational terms. r²SCAN relaxed the atoms to about 0.025 eV/Å, and ran climbing-image elastic bands to 0.06, at the one k-point (¼, ¼, ¼) and without the program's default test that a top has only one unstable direction. Its energies are single points with a search for lower electronic states, on a shifted 2×2×2 mesh, with a smooth cutoff centred on 510 eV, and are extrapolated to no smearing. PBEsol and RPBE have the same structures, scaled to the host's volume in that functional, with no relaxation or search of their own, so a very low barrier can come out negative. They start from r²SCAN's state, or for a foreign guest from V to Ni afresh, with a moment on it.", "search": "The learned potential PET-MAD-S 1.6 tried 24 random vacancies, each with up to three of its nearest like atoms. 23 stayed open at both ends of a hop with a barrier, and each took its easiest such hop. r²SCAN ran 12 of them for the host's own atom, and these are among those that it confirmed. So they aren't a fair sample of all its sites, and probably favour that atom over a guest. A guest starts from that atom's band. The potential also relaxed three bowed paths for it, and r²SCAN ran the lowest that went another way, if that was about as low. Other neighbours' hops, and the vacancy's way back round the guest, weren't tried.", "definitions": "The substitution energy is that of exchanging a host atom for the guest, with both elements as reservoirs. It and the binding count from any lower state to which the host relaxed once its atom was put back (host_settled_by_eV). A vacancy's formation energy is against its own element too. The binding is positive where the guest makes the vacancy cheaper to form. The barrier is the path's top over its start. The activation over the host's own atom is the guest's barrier, less that atom's on the same hop and less the binding. An element's reference is its crystal, relaxed in each functional: body-centred cubic V; body-centred cubic Ta. A rate is (kT/h) exp(−barrier/kT), with that prefactor assumed, for a guest that is already at the start. It ignores the hop back, and so is no rate of diffusion. Neighbours lie within 0.45 Å of the sum of the two covalent radii. Charges and volumes are Bader's, and are null where the program warned of unstable basins at or beside the guest, and for Be, whose charges proved erratic. Moments are Hirshfeld's, and in a host that is otherwise no magnet a small one on the cell alone may be an artefact. atoms_near lists those within 3.6 Å of the guest, by their x, y and z from it in Å. band is at the one k-point, and gives each image's distance of the guest from its start in Å, and its energy in eV. Of the other bands, an unfinished one was usually stopped as too high, so its top is no saddle, and one to no well ends under 0.05 eV below its top. band's_warnings are the program's own codes. estimated_change_at_a_relaxed_volume_eV comes from the pressures and the bulk modulus, and isn't included in any value.", "lab_check": "This sort of host hasn't been checked. In metallic glasses, changes between guests in the main method's mean activation over the host's own atom missed those in measured activation energies of diffusion by 105% of their size.", "known_errors": "Sites differ, and one guest's barriers in one host scatter by a median 60% of their mean. A missed path leaves a barrier too high. Twice as many bowed paths from another seed moved 48 barriers by a mean of 0.000 eV (0.0% of their mean size). Going from the one k-point to the mesh moved 1309 barriers of voids and vacancies by a mean of 0.05 eV (5% of their mean size), and a 3×3×3 mesh then moved 16 voids' barriers by a mean of 0.02 eV (1% of their mean size). VASP's r²SCAN, on the same structures, differed from 23 barriers by a mean of 0.005 eV (0.5% of their mean size). The test of a top's order left 13 voids' barriers unchanged, 12 of them in metallic glasses. Three more, in trial cells of nitrides, gave no comparison, as the repeat found a lower start. No larger cell was tried.", "the_host": {"cells": "3 periodic cells with no surface, chosen from four or five for a low energy and no strong Bragg peak, though so small a cell can be partly ordered or demixed. Learned potentials quenched them from the melt (NEP89, under 1 GPa, at about 9, 30 and 100 K/ps), with springs to keep hot anions from pairing. The learned PET-MAD-S 1.6 annealed each briefly and kept whichever of 750 or more local disturbances, swaps of unlike atoms among them, lowered it, and r²SCAN relaxed it to about zero stress. Such a glass can still settle further, and a deposited film can be more porous, less pure or crystalline.", "atoms_in_a_cell": {"N": 33, "Si": 22, "Ta": 55}, "in_r²SCAN_without_spin": {"density_g_cm3": 12.28, "one_cell's_rough_bulk_modulus_GPa": 220, "states_at_the_Fermi_level_per_eV_and_atom": 0.37, "mean_Bader_charges_e": {"N": -1.72, "Si": -0.85, "Ta": 1.37}}}, "over_the_hops": {"on_Ta_sites": {"substitution_energy_eV": {"count": 4, "mean": {"r²SCAN": 0.06, "PBEsol": 0.19, "RPBE": 0.08}, "r²SCAN's_range": [-0.11, 0.21], "r²SCAN's_standard_error": 0.08, "methods'_agreement_beyond_0.05_eV": {"on_each_member's_sign": {"agree": 2, "disagree": 1, "too_close_to_tell": 1}, "on_each_pair's_order": {"agree": 3, "disagree": 1, "too_close_to_tell": 2}}}, "binding_to_the_vacancy_eV": {"count": 3, "mean": {"r²SCAN": -0.13, "PBEsol": -0.25, "RPBE": -0.17}, "r²SCAN's_range": [-0.23, -0.01], "r²SCAN's_standard_error": 0.06, "methods'_agreement_beyond_0.05_eV": {"on_each_member's_sign": {"agree": 2, "disagree": 0, "too_close_to_tell": 1}, "on_each_pair's_order": {"agree": 2, "disagree": 1}}}, "barrier_eV": {"count": 4, "mean": {"r²SCAN": 1.25, "PBEsol": 1.36, "RPBE": 1.25}, "r²SCAN's_range": [1.0, 1.8], "r²SCAN's_standard_error": 0.19, "methods'_agreement_beyond_0.05_eV": {"on_each_member's_sign": {"agree": 4, "disagree": 0}, "on_each_pair's_order": {"agree": 4, "disagree": 1, "too_close_to_tell": 1}}}, "activation_over_the_host's_own_atom_eV": {"count": 3, "mean": {"r²SCAN": -0.6, "PBEsol": -0.23, "RPBE": -0.4}, "r²SCAN's_range": [-0.96, -0.17], "r²SCAN's_standard_error": 0.23, "methods'_agreement_beyond_0.05_eV": {"on_each_member's_sign": {"agree": 2, "disagree": 1}, "on_each_pair's_order": {"agree": 3, "disagree": 0}}}}}, "hops": [{"hop": 1, "cell": 1, "between_sites_of": "Ta", "barrier_eV": {"r²SCAN": 1.02, "PBEsol": 1.39, "RPBE": 1.13}, "end_over_start_eV": {"r²SCAN": 0.1, "PBEsol": 0.14, "RPBE": 0.19}, "substitution_energy_eV": {"r²SCAN": 0.18, "PBEsol": 0.16, "RPBE": 0.14}, "binding_to_the_vacancy_eV": {"r²SCAN": -0.15, "PBEsol": -0.17, "RPBE": -0.13}, "activation_over_the_host's_own_atom_eV": {"r²SCAN": -0.66, "PBEsol": -0.1, "RPBE": -0.35}, "barrier_of_the_host's_own_atom_eV": {"r²SCAN": 1.83, "PBEsol": 1.65, "RPBE": 1.61}, "vacancy's_formation_energy_with_no_guest_eV": {"r²SCAN": 1.97, "PBEsol": 2.22, "RPBE": 1.62}, "log10_of_the_hop's_rate_per_s": {"100 °C": {"r²SCAN": -0.9, "PBEsol": -5.8, "RPBE": -2.4, "spread": 4.9}, "400 °C": {"r²SCAN": 5.5, "PBEsol": 2.8, "RPBE": 4.7, "spread": 2.7}}, "in_r²SCAN": {"with_no_vacancy": {"distance_from_the_site_Å": 0.1, "neighbours": {"N": {"count": 2, "shortest_Å": 1.92, "mean_Å": 2.0}, "Si": {"count": 3, "shortest_Å": 2.5, "mean_Å": 2.64}, "Ta": {"count": 9, "shortest_Å": 2.82, "mean_Å": 3.2}}, "charge_e": 1.1, "volume_Å³": 10.8, "moment_μB": 0.0}, "at_the_start": {"neighbours": {"N": {"count": 2, "shortest_Å": 1.87, "mean_Å": 1.95}, "Si": {"count": 3, "shortest_Å": 2.54, "mean_Å": 2.67}, "Ta": {"count": 7, "shortest_Å": 2.94, "mean_Å": 3.19}}, "charge_e": 1.19, "volume_Å³": 11.5, "moment_μB": 0.0, "atoms_near": "N -1.37 0.65 -1.09; N 1.24 1.48 0.67; Si -0.44 -0.95 2.32; Si -1.57 -2.02 0.42; Si 2.55 -1.32 0.04; Ta 0.00 1.68 2.41; Ta -2.29 1.79 0.52; Ta 2.61 1.07 -0.96; Ta -0.69 2.30 -2.19; Ta 0.70 -3.19 -0.50; Ta -3.15 -0.51 -0.87; N -1.13 3.27 -0.39; Ta 0.88 3.45 0.11"}, "at_the_top": {"neighbours": {"N": {"count": 1, "shortest_Å": 1.97, "mean_Å": 1.97}, "Si": {"count": 2, "shortest_Å": 2.67, "mean_Å": 2.83}, "Ta": {"count": 8, "shortest_Å": 2.82, "mean_Å": 3.26}}, "charge_e": 1.01, "volume_Å³": 13.6, "moment_μB": 2.2, "cell's_moment_μB": 2.4, "moment's_size_in_each_method_μB": {"r²SCAN": 2.2, "PBEsol": 1.7, "RPBE": 2.0}, "atoms_near": "N -1.41 1.37 0.01; Si -1.68 -1.33 1.59; Ta 0.81 -2.59 0.76; Ta 2.37 -0.78 -1.52; Si 2.64 -0.69 1.23; N -2.67 -1.03 -1.26; Si 0.28 -0.37 -3.10; Ta -0.58 2.98 -0.97; Ta 2.72 1.74 0.35; Ta -3.29 0.40 0.09; N 1.51 2.23 1.96; Ta -1.81 -2.78 -0.69; Si -0.37 -0.30 3.44; Ta -2.03 2.34 1.79"}, "moving_most_across_the_top": "the guest", "at_the_end": {"neighbours": {"N": {"count": 2, "shortest_Å": 1.96, "mean_Å": 2.01}, "Si": {"count": 3, "shortest_Å": 2.59, "mean_Å": 2.79}, "Ta": {"count": 8, "shortest_Å": 2.86, "mean_Å": 3.12}}, "charge_e": 1.16, "volume_Å³": 11.7, "moment_μB": 1.4, "cell's_moment_μB": 1.2, "moment's_size_in_each_method_μB": {"r²SCAN": 1.4, "PBEsol": 0.0, "RPBE": 0.8}}, "jump_Å": 2.55, "neighbours_left_behind": 7, "other_atoms_that_moved_over_1_Å": [], "band": [[0.0, 0.0], [0.1, 0.14], [0.8, 0.85], [1.4, 1.07], [1.9, 0.8], [2.3, 0.23], [2.5, 0.09]], "moved_with_spin": true, "rise_in_the_cell's_pressure_from_start_to_top_GPa": 0.39, "estimated_change_at_a_relaxed_volume_eV": {"barrier": 0.01}}}, {"hop": 2, "cell": 1, "between_sites_of": "Ta", "barrier_eV": {"r²SCAN": 1.2, "PBEsol": 1.27, "RPBE": 1.1}, "end_over_start_eV": {"r²SCAN": 0.56, "PBEsol": 0.43, "RPBE": 0.44}, "substitution_energy_eV": {"r²SCAN": 0.21, "PBEsol": 0.32, "RPBE": 0.22}, "binding_to_the_vacancy_eV": {"r²SCAN": -0.01, "PBEsol": -0.25, "RPBE": -0.12}, "activation_over_the_host's_own_atom_eV": {"r²SCAN": -0.96, "PBEsol": -0.66, "RPBE": -0.74}, "barrier_of_the_host's_own_atom_eV": {"r²SCAN": 2.17, "PBEsol": 2.18, "RPBE": 1.96}, "vacancy's_formation_energy_with_no_guest_eV": {"r²SCAN": 1.05, "PBEsol": 1.35, "RPBE": 0.87}, "log10_of_the_hop's_rate_per_s": {"100 °C": {"r²SCAN": -3.3, "PBEsol": -4.2, "RPBE": -2.0, "spread": 2.2}, "400 °C": {"r²SCAN": 4.2, "PBEsol": 3.7, "RPBE": 4.9, "spread": 1.2}}, "in_r²SCAN": {"with_no_vacancy": {"distance_from_the_site_Å": 0.1, "neighbours": {"N": {"count": 2, "shortest_Å": 2.11, "mean_Å": 2.19}, "Si": {"count": 3, "shortest_Å": 2.54, "mean_Å": 2.62}, "Ta": {"count": 10, "shortest_Å": 2.89, "mean_Å": 3.29}}, "charge_e": 1.01, "volume_Å³": 11.6, "moment_μB": 1.4, "cell's_moment_μB": 1.2, "moment's_size_in_each_method_μB": {"r²SCAN": 1.4, "PBEsol": 0.0, "RPBE": 0.3}}, "at_the_start": {"neighbours": {"N": {"count": 2, "shortest_Å": 2.16, "mean_Å": 2.2}, "Si": {"count": 3, "shortest_Å": 2.57, "mean_Å": 2.65}, "Ta": {"count": 8, "shortest_Å": 3.07, "mean_Å": 3.34}}, "charge_e": 1.13, "volume_Å³": 12.2, "moment_μB": 2.0, "cell's_moment_μB": 2.3, "moment's_size_in_each_method_μB": {"r²SCAN": 2.0, "PBEsol": 1.3, "RPBE": 1.7}, "atoms_near": "N 0.94 -1.30 1.45; N -0.61 1.67 -1.36; Si -2.28 -0.84 0.83; Si -0.80 1.39 2.01; Si -1.31 -2.33 -0.87; Ta 1.82 0.47 2.43; Si 3.03 0.98 0.11; N 1.86 -2.29 -1.30; Ta -0.55 -1.15 3.00; Ta -0.09 0.73 -3.18; Ta 2.88 -1.54 0.58; Ta 1.26 2.74 -1.39; Ta -1.44 3.00 0.08; Ta 0.43 -2.16 -2.78; N 2.00 1.24 -2.70"}, "at_the_top": {"neighbours": {"N": {"count": 1, "shortest_Å": 1.96, "mean_Å": 1.96}, "Si": {"count": 4, "shortest_Å": 2.44, "mean_Å": 2.67}, "Ta": {"count": 4, "shortest_Å": 3.01, "mean_Å": 3.33}}, "charge_e": 1.09, "volume_Å³": 13.6, "moment_μB": 2.1, "cell's_moment_μB": 2.3, "moment's_size_in_each_method_μB": {"r²SCAN": 2.1, "RPBE": 1.9}, "atoms_near": "N 0.53 1.59 -1.01; Si -1.49 -0.82 1.75; Si -0.12 -2.52 -0.48; Si 0.28 1.17 2.33; Ta -0.28 2.95 0.51; Si -2.56 1.66 -0.05; Ta 1.11 0.59 -2.85; N -0.05 -1.11 -3.05; N 2.22 -1.52 2.02; Ta -2.61 -2.36 -0.03"}, "moving_most_across_the_top": "the guest", "at_the_end": {"neighbours": {"N": {"count": 3, "shortest_Å": 2.1, "mean_Å": 2.36}, "Si": {"count": 4, "shortest_Å": 2.49, "mean_Å": 2.7}, "Ta": {"count": 8, "shortest_Å": 2.88, "mean_Å": 3.25}}, "charge_e": 1.16, "volume_Å³": 11.1, "moment_μB": 1.8, "cell's_moment_μB": 1.8, "moment's_size_in_each_method_μB": {"r²SCAN": 1.8, "PBEsol": 0.8, "RPBE": 1.4}}, "jump_Å": 2.8, "neighbours_left_behind": 8, "other_atoms_that_moved_over_1_Å": [], "band": [[0.0, 0.0], [0.2, 0.16], [0.7, 0.8], [1.3, 1.16], [1.8, 1.0], [2.2, 0.86], [2.6, 0.61], [2.8, 0.54]], "moved_with_spin": true, "rise_in_the_cell's_pressure_from_start_to_top_GPa": 0.46, "estimated_change_at_a_relaxed_volume_eV": {"barrier": 0.01}}}, {"hop": 3, "cell": 2, "between_sites_of": "Ta", "barrier_eV": {"r²SCAN": 1.0, "PBEsol": 1.17, "RPBE": 0.93}, "end_over_start_eV": {"r²SCAN": 0.63, "PBEsol": 0.57, "RPBE": 0.5}, "substitution_energy_eV": {"r²SCAN": -0.11, "PBEsol": 0.08, "RPBE": -0.02}, "binding_to_the_vacancy_eV": {"r²SCAN": -0.23, "PBEsol": -0.35, "RPBE": -0.26}, "activation_over_the_host's_own_atom_eV": {"r²SCAN": -0.17, "PBEsol": 0.06, "RPBE": -0.1}, "barrier_of_the_host's_own_atom_eV": {"r²SCAN": 1.39, "PBEsol": 1.46, "RPBE": 1.3}, "vacancy's_formation_energy_with_no_guest_eV": {"r²SCAN": 1.2, "PBEsol": 1.54, "RPBE": 0.99}, "log10_of_the_hop's_rate_per_s": {"100 °C": {"r²SCAN": -0.6, "PBEsol": -3.0, "RPBE": 0.3, "spread": 3.3}, "400 °C": {"r²SCAN": 5.7, "PBEsol": 4.4, "RPBE": 6.2, "spread": 1.8}}, "in_r²SCAN": {"with_no_vacancy": {"distance_from_the_site_Å": 0.0, "neighbours": {"N": {"count": 3, "shortest_Å": 2.11, "mean_Å": 2.15}, "Si": {"count": 3, "shortest_Å": 2.46, "mean_Å": 2.59}, "Ta": {"count": 7, "shortest_Å": 2.69, "mean_Å": 3.11}}, "charge_e": 1.2, "volume_Å³": 9.9, "moment_μB": 1.3, "cell's_moment_μB": 1.3, "moment's_size_in_each_method_μB": {"r²SCAN": 1.3, "PBEsol": 0.5, "RPBE": 0.9}}, "at_the_start": {"neighbours": {"N": {"count": 3, "shortest_Å": 1.99, "mean_Å": 2.15}, "Si": {"count": 3, "shortest_Å": 2.51, "mean_Å": 2.6}, "Ta": {"count": 7, "shortest_Å": 2.99, "mean_Å": 3.32}}, "charge_e": 1.32, "volume_Å³": 10.8, "cell's_moment_μB": 1.8, "moment's_size_in_each_method_μB": {"r²SCAN": 1.7, "PBEsol": 1.0, "RPBE": 1.4}, "atoms_near": "N 0.37 -1.92 -0.38; N 2.13 0.25 -0.46; N -1.25 1.51 1.15; Si -0.46 1.32 -2.08; Si 0.45 -0.43 2.50; Si -2.11 -0.35 -1.65; Ta 2.40 1.10 1.41; Ta 2.18 -1.56 -1.44; Ta 1.90 2.10 -1.49; N 1.57 2.83 0.53; Ta -3.11 0.71 0.86; Ta -0.87 -2.82 -1.83; Ta 0.14 2.78 2.18"}, "at_the_top": {"neighbours": {"N": {"count": 1, "shortest_Å": 1.91, "mean_Å": 1.91}, "Si": {"count": 3, "shortest_Å": 2.39, "mean_Å": 2.6}, "Ta": {"count": 4, "shortest_Å": 2.96, "mean_Å": 3.19}}, "charge_e": 1.16, "volume_Å³": 12.6, "moment_μB": 1.9, "cell's_moment_μB": 2.0, "moment's_size_in_each_method_μB": {"r²SCAN": 1.9, "PBEsol": 1.5, "RPBE": 1.7}, "atoms_near": "N 1.23 -0.82 -1.21; Si 1.33 0.70 1.86; Si 0.50 -1.72 1.94; N -0.53 2.59 0.60; Si -1.28 0.63 -2.37; Ta -2.34 1.80 0.17; N -1.61 -2.31 -1.25; Ta 1.98 -2.44 -0.16; Ta -0.08 -1.80 -2.61; N -3.35 -0.24 0.17; Ta -0.85 1.78 2.87; Si 0.33 2.37 -2.67"}, "moving_most_across_the_top": "the guest", "at_the_end": {"neighbours": {"N": {"count": 2, "shortest_Å": 1.94, "mean_Å": 2.05}, "Si": {"count": 3, "shortest_Å": 2.52, "mean_Å": 2.67}, "Ta": {"count": 6, "shortest_Å": 2.87, "mean_Å": 3.2}}, "charge_e": 1.2, "volume_Å³": 11.7, "moment_μB": 1.7, "cell's_moment_μB": 1.9, "moment's_size_in_each_method_μB": {"r²SCAN": 1.7, "PBEsol": 0.6, "RPBE": 1.2}}, "jump_Å": 2.21, "neighbours_left_behind": 8, "other_atoms_that_moved_over_1_Å": [], "band": [[0.0, 0.0], [0.2, 0.2], [0.6, 0.61], [1.1, 0.79], [1.5, 1.06], [1.9, 0.85], [2.2, 0.66]], "moved_with_spin": true, "rise_in_the_cell's_pressure_from_start_to_top_GPa": 0.44, "estimated_change_at_a_relaxed_volume_eV": {"barrier": 0.0}}}, {"hop": 4, "cell": 3, "between_sites_of": "Ta", "no_binding": "Beside the vacancy the guest led to an arrangement that is lower for the host's own atom too, and that gain would count as binding.", "doubts": ["Some of these results are doubtful; see the notes after them."], "barrier_eV": {"r²SCAN": 1.8, "PBEsol": 1.62, "RPBE": 1.83}, "end_over_start_eV": {"r²SCAN": 0.85, "PBEsol": 0.54, "RPBE": 0.7}, "substitution_energy_eV": {"r²SCAN": -0.02, "PBEsol": 0.21, "RPBE": -0.03}, "barrier_of_the_host's_own_atom_eV": {"r²SCAN": 1.68, "PBEsol": 1.61, "RPBE": 1.57}, "log10_of_the_hop's_rate_per_s": {"100 °C": {"r²SCAN": -11.4, "PBEsol": -9.0, "RPBE": -11.8, "spread": 2.8}, "400 °C": {"r²SCAN": -0.3, "PBEsol": 1.0, "RPBE": -0.6}}, "in_r²SCAN": {"with_no_vacancy": {"distance_from_the_site_Å": 0.5, "neighbours": {"N": {"count": 1, "shortest_Å": 1.91, "mean_Å": 1.91}, "Si": {"count": 4, "shortest_Å": 2.57, "mean_Å": 2.63}, "Ta": {"count": 7, "shortest_Å": 2.64, "mean_Å": 3.07}}, "charge_e": 0.94, "volume_Å³": 11.2, "moment_μB": 0.0}, "at_the_start": {"neighbours": {"N": {"count": 2, "shortest_Å": 1.94, "mean_Å": 1.95}, "Si": {"count": 4, "shortest_Å": 2.57, "mean_Å": 2.66}, "Ta": {"count": 7, "shortest_Å": 2.98, "mean_Å": 3.28}}, "charge_e": 1.29, "volume_Å³": 10.5, "moment_μB": 0.9, "cell's_moment_μB": 0.8, "moment's_size_in_each_method_μB": {"r²SCAN": 0.9, "PBEsol": 0.0, "RPBE": 0.0}, "atoms_near": "N 0.82 0.53 -1.68; N -0.65 1.49 1.08; Si -2.30 -1.13 -0.06; Si -0.57 -2.50 0.62; Si 1.72 -0.02 2.10; Si -1.60 -0.25 -2.20; Ta 1.97 -2.16 0.58; Ta -1.61 0.62 2.61; N 1.93 2.55 0.31; Ta 2.79 0.08 -1.59; Ta -0.17 2.14 -2.44; Ta 0.91 2.45 2.22; Ta -0.73 -2.77 -1.89; N -0.64 3.40 -0.75; Ta -0.07 -1.88 3.01"}, "at_the_top": {"neighbours": {"N": {"count": 3, "shortest_Å": 2.1, "mean_Å": 2.19}, "Si": {"count": 3, "shortest_Å": 2.61, "mean_Å": 2.74}, "Ta": {"count": 6, "shortest_Å": 2.81, "mean_Å": 3.14}}, "charge_e": 1.24, "volume_Å³": 11.3, "moment_μB": 2.0, "cell's_moment_μB": 2.0, "moment's_size_in_each_method_μB": {"r²SCAN": 2.0, "PBEsol": 1.4, "RPBE": 1.7}, "atoms_near": "N 0.28 1.95 -0.73; N -0.41 0.86 1.90; N 1.44 -0.79 -1.65; Si -0.39 -1.54 -2.07; Si -1.28 -2.30 -0.02; Ta 0.78 0.89 -2.55; N 2.72 0.98 0.27; Ta -0.68 2.66 1.05; Si -2.74 1.14 -0.01; Ta -0.52 -0.95 2.81; Ta 1.85 1.16 2.29; Ta -2.44 0.19 -2.43; Ta 2.19 2.65 -0.59; Si 2.39 -1.39 2.19; N -1.03 1.58 -3.05"}, "moving_most_across_the_top": "the guest", "at_the_end": {"neighbours": {"N": {"count": 2, "shortest_Å": 2.04, "mean_Å": 2.05}, "Si": {"count": 3, "shortest_Å": 2.4, "mean_Å": 2.64}, "Ta": {"count": 8, "shortest_Å": 2.87, "mean_Å": 3.17}}, "charge_e": 1.06, "volume_Å³": 11.8, "moment_μB": 1.2, "cell's_moment_μB": 1.1, "moment's_size_in_each_method_μB": {"r²SCAN": 1.2, "PBEsol": 0.0, "RPBE": 0.8}}, "jump_Å": 2.39, "neighbours_left_behind": 7, "other_atoms_that_moved_over_1_Å": ["N 1.4"], "band": [[0.0, 0.0], [0.2, 0.04], [0.6, 0.24], [1.0], [1.2, 1.34], [1.3, 1.44], [2.0], [2.2, 1.51], [2.4, 1.23], [2.4, 1.15]], "moved_with_spin": true, "rise_in_the_cell's_pressure_from_start_to_top_GPa": -0.16, "estimated_change_at_a_relaxed_volume_eV": {"barrier": -0.01}}, "notes_on_the_results": {"doubts": ["At the start, a host atom lies over 1 Å from its place in the hop of the host's own atom."]}}], "run_times": ["r²SCAN relaxations and elastic bands in our DFT code, for a hop into a vacancy, 4 runs (109 atoms): 32 to 40 s each on one H200.", "searches for lower electronic states, and single points in r²SCAN, PBEsol and RPBE, in our DFT code, 7 runs (109 to 110 atoms): 40 to 133 s each on one H200.", "a search for paths on the learned potential PET-MAD-S 1.6, 4 runs (109 atoms): 327 to 791 s each on 4 vCPUs (AMD EPYC, Intel Xeon).", "r²SCAN relaxations and elastic bands in our DFT code, for a hop into a vacancy, 4 runs (109 atoms): 76 to 240 s each on one H100.", "searches for lower electronic states, and single points in r²SCAN, PBEsol and RPBE, in our DFT code, 8 runs (109 to 110 atoms): 38 to 106 s each on one H100.", "r²SCAN relaxations in our DFT code, of a guest on the host's site, 4 runs (110 atoms): 444 to 2,184 s each on 8 vCPUs (AMD EPYC, Intel Xeon).", "r²SCAN relaxation of an element's crystal in our DFT code, 2 runs (1 atoms): 10 to 11 s each on 8 vCPUs (AMD EPYC).", "PBEsol relaxation of an element's crystal in our DFT code, 2 runs (1 atoms): 8 s each on 8 vCPUs (AMD EPYC).", "RPBE relaxation of an element's crystal in our DFT code, 2 runs (1 atoms): 8 to 9 s each on 8 vCPUs (AMD EPYC)."]}